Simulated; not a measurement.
{"formula": "NdMnO3", "space_group": "Pnma", "property": "refractive index and optical absorption", "method": {"name": "r²SCAN+U by independent particles, moved to HSE06's gap, without excitons, local fields, phonons or spin–orbit coupling", "program": "our DFT code", "known_error": "We have no test on magnets or with 4f electrons held in the core, and in our tests on 54 other crystals with direct gaps over 1.2 eV, it missed the refractive index measured below the gap by 3% on average."}, "notes": ["HSE06 can hold up moments and open a false gap in a compound that is really a metal, as many with one d electron or a mixed valence are.", "The onsets share the error of HSE06's gap. In our tests on 44 magnetic insulators of 3d metals, HSE06 missed the measured gap, mostly an edge of absorption, by 0.7 eV on average, and was usually too wide.", "Coordinates of k are in the reciprocal axes of the conventional cell.", "The remaining notes are on the crystal's structure and ground state.", "Nd is calculated as trivalent, with its 4f electrons held in the core, so their moment and levels are left out. Its PAW file is pslibrary's, regenerated with an added f projector that was set by agreement with VASP.", "In our tests on oxides, the gap in r²SCAN with a U missed measured ones by 0.5 eV on average, and was about as often too wide as too narrow.", "r²SCAN+U can choose the wrong magnetic order, or give one to a crystal that really has none."], "caution": "Some of these results are doubtful; see the notes after them.", "values": {"refractive_index_at_long_wavelengths": 2.31, "electronic_permittivity": 5.35, "refractive_index_at_589_nm": 2.52, "refractive_index_at_589_nm_by_polarisation": {"along a": 2.53, "along b": 2.39, "along c": 2.63}, "birefringence_at_long_wavelengths": 0.125, "birefringence_at_589_nm": 0.239, "abbe_number": null, "onset_of_direct_absorption_at_1_per_μm_eV": 2.49, "onset_above_band_gap_eV": 0.98, "onset_of_direct_absorption_at_10_per_μm_eV": 2.78, "direct_absorption_at_589_nm_per_μm": 0.047, "efficiency_of_an_ideal_solar_cell_0.5_μm_thick_by_direct_absorption_percent": 7.7}, "structure": {"cell": {"a": 5.852, "b": 7.595, "c": 5.435}, "sites": [["Nd", "4c", 0.0709, 0.25, 0.4853], ["Mn", "4a", 0, 0, 0], ["O", "4c", 0.4769, 0.25, 0.5907], ["O", "8d", 0.1838, 0.5456, 0.7145]], "relaxed_in": "r²SCAN+U (U = 1.7 eV on Mn)", "starting_structure": "a calculated one from the Materials Project"}, "ground_state": {"method": "r²SCAN+U", "program": "our DFT code", "energy_above_hull_meV_per_atom": 0, "magnetic_order_without_4f_moments": "ferromagnetic"}, "notes_on_the_results": {"notes": ["Every transition is moved up by 1.32 eV, which makes the least direct gap 1.54 eV, as in HSE06. The band gap in HSE06 is 1.51 eV, and without phonons nothing is absorbed between the two.", "The transition across r²SCAN+U's least direct gap, at a point near k = (0, 0, 0.13), is forbidden or nearly so: its Kane energy 2|p|²/m is under 0.01 eV. No transition at that point up to 3.0 eV higher has a mean Kane energy of 1 eV.", "Direct absorption that is under 1 per μm, but can still matter in a thick piece, begins at the least direct gap of 1.54 eV.", "Some polarisation reaches 1 per μm at 2.48 eV, and at 2.79 eV all of them do, a spread of 0.31 eV. By axis, it is first reached at 2.48 eV along a, 2.79 eV along b and 2.49 eV along c.", "Up to 9 eV, the mean ε₂, smoothed, has a peak of 5.3 at 3.4 eV.", "Light of 589 nm lies above the direct gap, so the index there is the real part of a complex one, which we haven't tested and which can change fast with the wavelength. The mean index rises by 0.4032 from 656 to 486 nm, for an Abbe number of 3.8, which doesn't count, since the crystal absorbs at or near those wavelengths.", "Sunlight (AM1.5G) offers 28.6 mA/cm² above the band gap of 1.51 eV, of which a film 500 nm thick on a mirror, with no reflection at its front, absorbs 7.1. With only the radiative loss of a perfect absorber with that gap, a film's efficiency would be 7.7%. That is as uncertain as the absorption near the edge.", "The shift exceeds the gap that it corrects, so the strength of the absorption near the edge is uncertain. Where that absorption is strong, the index is uncertain too, even at long wavelengths. In a magnet one shift for all transitions is crude, and those within an ion's own shell, which colour many such crystals, are missing. The 4f electrons of Nd are held in the core, so every transition from or to them is missing, and the real crystal can absorb light below these onsets.", "The remaining notes are on the crystal's structure and ground state.", "The crystal's relaxation began in space group P2_1/c with 20 atoms in the primitive cell, and ended within 0.03 Å of the higher symmetry of space group Pnma.", "The gap depends on the magnetic order: on the k-points of the final runs in r²SCAN+U, an order with opposed spins at +5.6 meV per Mn has a gap about 1.1 eV wider than the given order's."]}, "run_times": {"this_property": ["Our DFT code, HSE06 single point with band energies (20 atoms, 36 k-points, bands at 8 k-points, spin-polarised): 7.3 min on 16 vCPUs (AMD EPYC).", "Our DFT code, r²SCAN+U single point with independent-particle optics, 2 runs (20 atoms, 160 k-points, spin-polarised): 36 s (1 k-point for the optics, 64 empty bands) and 11 min (95 empty bands) on 16 vCPUs (AMD EPYC).", "Together these used 5.0 vCPU-hours."]}}